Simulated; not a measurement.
{"formula": "MgMn4O8", "space_group": "R-3m", "property": "band gap", "method": {"name": "HSE06, without phonons or spin–orbit coupling", "program": "dft", "known_error": "In our tests on 44 magnetic insulators of 3d metals, HSE06 missed the measured gap, mostly an edge of absorption, by 0.7 eV on average, and was usually too wide."}, "notes": ["The least direct gap is taken within one spin.", "HSE06's band edges were sought on its k-mesh, at points where the ground state's bands lie at or near their edges, and where its own levels pointed to a narrower gap. So a place that symmetry doesn't fix is usually taken from those bands, and is only rough.", "Coordinates of k are in the reciprocal axes of the conventional cell.", "The remaining notes are on the crystal's structure and ground state.", "r²SCAN+U can choose the wrong magnetic order, or give one to a crystal that really has none."], "structure": {"cell": {"a": 5.785, "c": 15.413}, "sites": [["Mg", "3a", 0, 0, 0], ["Mn", "3b", 0, 0, 0.5], ["Mn", "9e", 0.5, 0, 0], ["O", "6c", 0, 0, 0.2702], ["O", "18h", 0.155, 0.845, 0.6014]], "relaxed_in": "r²SCAN+U (U = 1.7 eV on Mn)", "starting_structure": "a calculated one from the Materials Project"}, "values": {"band_gap_eV": 2.17, "gap_type": "between opposite spins", "valence_top_at": "zone-boundary point k = (0, 0.5, 1)", "conduction_bottom_at": "near k = (0, 0.44, 1.03)", "least_direct_gap_eV": 2.82, "least_direct_gap_at": "zone-boundary point k = (0, 0.5, 1)", "sizes_of_the_largest_moments_within_atomic_spheres_μB": {"Mn": 4.29}}, "ground_state": {"method": "r²SCAN+U", "program": "dft", "energy_above_hull_meV_per_atom": 51, "band_gap_eV": 1.12, "magnetic_order": "ferrimagnetic"}, "notes_on_the_results": {"notes": ["The valence top is in the minority spin, and the conduction bottom in the other.", "At their nearest, the two edges' k-points lie 0.08 Å⁻¹ apart."]}, "run_times": {"this_property": ["HSE06 single point with band energies (13 atoms, 4×4×4 k-mesh, bands at 2 k-points, spin-polarised): 33 s on 16 vCPUs (AMD EPYC)."]}}